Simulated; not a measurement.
{"formula": "Pr3SbO7", "space_group": "Cmcm", "property": "band gap under pressure", "method": {"name": "r²SCAN, from cells of slightly less and more volume with the shape and atoms relaxed, at 0 K", "program": "our DFT code", "known_error": "In our tests of r²SCAN on nine mostly stiff crystals without moments, the gap's dE/d ln V was on average 1.0 eV from the measured one and its dE/dP 7 meV per GPa, though a soft crystal's error per GPa can be many times that; none of those tests used our PAW files with 4f in the core."}, "notes": ["With 4f held in the core, the band edges are those of the other electrons, and the real crystal may have a 4f level between them.", "The slopes leave out spin–orbit coupling, which can change them.", "The remaining notes are on the crystal's structure and ground state.", "Pr is calculated as trivalent, with its 4f electrons held in the core, so their moment and levels are left out. Its PAW file is pslibrary's, regenerated with an added f projector that was set by agreement with VASP.", "Pr's filled 4f level can really lie above the anions' bands, and narrow the gap greatly.", "The gap in r²SCAN is usually too narrow, unless a real 4f level lies inside it.", "The ground state's values with spin–orbit coupling are our DFT code's without it, plus the changes that VASP finds in r²SCAN, since our DFT code can't add it with our PAW files that hold 4f electrons in the core."], "values": {"gap_slope_with_pressure_meV_per_GPa": 32.9, "gap_slope_with_log_volume_eV": -4.36, "least_direct_gap_slope_with_log_volume_eV": -4.46, "hydrostatic_bulk_modulus_GPa": 133}, "structure": {"cell": {"a": 11.05, "b": 7.595, "c": 7.716}, "sites": [["Pr", "4a", 0, 0, 0], ["Pr", "8g", 0.226, 0.2959, 0.25], ["Sb", "4b", 0, 0.5, 0], ["O", "4c", 0, 0.4221, 0.25], ["O", "8g", 0.1314, 0.0219, 0.25], ["O", "16h", 0.125, 0.3158, 0.5346]], "relaxed_in": "r²SCAN", "starting_structure": "a calculated one from the Materials Project"}, "ground_state": {"method": "r²SCAN", "program": "our DFT code", "energy_above_hull_meV_per_atom": 0, "band_gap_eV": 3.58, "band_gap_with_spin_orbit_eV": 3.57, "magnetic_order_without_4f_moments": "none"}, "notes_on_the_results": {"notes": ["With 2% less and more volume (steps of 0.02 in ln V), and the shape and atoms relaxed, the pressure changes by +2.74 and −2.57 GPa, which is a bulk modulus of 133 GPa. Each 1% of volume changes a by 0.15%, b by 0.51% and c by 0.34%.", "The r²SCAN gap changes by +86 meV when squeezed and by −89 meV when stretched, so dE/d ln V is −4.36 eV and dE/dP is 32.9 meV per GPa.", "The least direct gap changes by +88 meV when squeezed and by −91 meV when stretched, so its dE/d ln V is −4.46 eV and its dE/dP is 33.6 meV per GPa."]}, "run_times": {"this_property": ["Our DFT code, r²SCAN relaxation in a fixed cell, 6 runs (22 atoms, 128 k-points): from 11 s (1 step) to 26 s (4 steps) on 16 vCPUs (AMD EPYC), summing to 1.9 min.", "Our DFT code, r²SCAN single point with band energies, 3 runs (22 atoms, 36 k-points, bands at 36 k-points): 7 to 10 s each on 16 vCPUs (AMD EPYC), summing to 27 s.", "Together these used 38 vCPU-minutes."]}}